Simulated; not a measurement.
{"material": "amorphous Y₂O₃", "defect": "As in place of Y", "method": "These results are calculated by density functional theory, in the hybrid HSE06 unless a key names another functional. The film is modelled by 6 periodic cells, with no surface, which were chosen from 12 for a low energy and a wide gap. First the learned potential PET-MAD-S 1.6 quenched them from the melt at about 600 K/ps, with springs to keep hot anions from pairing. r²SCAN then aged each by keeping whichever of over 100 local disturbances lowered it, and r²SCAN+rVV10 relaxed it to zero stress. Plain r²SCAN then relaxed its atoms once more. Each site is a random Y atom of a cell. The film only relaxes about the defect, and isn't melted or annealed with it, so an impurity that was there during growth may be bonded otherwise. Our plane-wave PAW DFT code relaxed each charge at fixed volume and spin, first in r²SCAN (500 eV) from distorted starts and from the neighbouring charges' structures, and then in HSE06 (450 eV) from the best of those, at the k-point (¼, ¼, ¼), with Γ too for the band edges. Spin–orbit coupling and zero-point motion are left out. Charged cells have Kumagai and Oba's correction, and vertical levels that of Gake et al., both in our own code, with the film's dielectric constants from perturbation theory in r²SCAN, at Γ in one to three of its cells.", "known_error": "In our tests, mostly on vacancies, H and main-group guests in oxides and nitrides, a site's thermodynamic level in HSE06 moved by 0.05 eV in VASP at the same structures (root mean square), by 0.2 in a cell four times as large, and by 0.2 with 60% more starts, which moved a mean of six sites by 0.1. Most hardly moved, and a few by 1 eV or more. Those starts moved HSE06's vertical levels by 0.4 eV, and formation energies in both HSE06 and r²SCAN by 0.2, apart from two sites in Si₃N₄. Where we compared them, HSE06's gaps of such cells lay from about 1.5 eV under measured ones (SiO₂ and AlN) to about 1 over (Nb₂O₅), so whether a level near an edge is in a real film's gap isn't settled.", "check_against_measurements": "In HSE06, eleven vertical levels in amorphous oxides were 0.9 eV from measured absorption, photoemission and detrapping energies (root mean square), which misses our bar of 0.6, though an absorption also has the attraction that these leave out. The error in a change was 1.2 eV, against 2.1 for predicting none. HSE06's thermodynamic levels in two silicate glasses failed against redox potentials in melts: under 80% of pairs were in order, and changes were worse than predicting none. A melt compensates each charge and these cells don't, and the errors follow the defect's charge, by about 1 eV for each unit.", "definitions": "A level is the Fermi level at which two relaxed charges are equal in energy, whatever barrier lies between them. A vertical level keeps the atoms of its first charge, and has no attraction between electron and hole. Each method's edges are its own highest filled and lowest empty levels of the same cell with nothing added. They can be tail states, and they and the film's own traps can lie on the miscoordinated atoms that a fast quench leaves. U is the level at which a charge gains an electron less that at which it loses one. It is given only at sites where every carrier is on or beside the defect, and the spin on the As changes in both steps with no bond between anions made or broken, so its mean needn't be the difference of the mean levels. A carrier counts as spread if under about half of it lies in a sphere of 15 atoms' volume. So small a cell can't hold a shallow, hydrogen-like state. A state with no unpaired electron is spin-restricted. Each method has its own state of each charge, which is the lowest that it found, except that one with a spread carrier has to be 0.7 eV lower to count, and one with a carrier trapped elsewhere 0.5 eV. Charges that weren't tried can be lower, as the film itself can trap further carriers. A bond is any contact within 0.45 Å of the covalent radii's sum that no third atom bridges at over 80°. Formation energies have the Fermi level at the method's own valence edge, and exchange atoms with black As and hcp Y. They leave out what the glass itself gained, where undoing the defect shows a gain. If the As held all the change, its formal valence would be the charge plus 3. An atom's spin or share is that in its Voronoi cell.", "charges_tried": ["+2", "+1", "0", "−1"], "site": "1 of 6", "caution": "Some of these results are doubtful; see the notes after them.", "place_angstrom": [2.21, 6.3, 8.28], "bonds_of_the_Y_that_was_there_in_r2scan": "O at 2.10, O at 2.21, O at 2.22, O at 2.27, O at 2.30 Å", "the_host_cells_atoms_by_number_of_bonds_in_r2scan": {"O": {"3": 5, "4": 50, "5": 8}, "Y": {"5": 7, "6": 25, "7": 10}}, "structure_before_relaxing_made_from_the_r2scan_host": {"lattice_angstrom": [[11.447, -0.63, -0.244], [-0.638, 11.466, -0.022], [-0.244, -0.023, 11.673]], "positions_angstrom": {"O1": [-1.3, 8.05, 9.41], "O2": [4.0, 6.81, 1.07], "O3": [8.8, 2.86, 5.85], "O4": [5.78, 7.63, 10.73], "O5": [1.81, 8.59, 10.9], "O6": [0.43, 0.44, 5.36], "O7": [6.65, 5.48, 5.06], "O8": [5.07, 10.52, 9.45], "O9": [8.83, 3.55, 8.6], "O10": [-0.7, 9.16, 1.56], "O11": [3.19, 5.46, 10.07], "O12": [2.24, 10.98, 5.9], "O13": [8.28, -0.29, 6.14], "O14": [6.26, 0.09, 3.66], "O15": [3.52, 0.38, 0.17], "O16": [0.03, 3.44, 5.48], "O17": [-0.06, -0.43, 8.0], "O18": [3.64, 8.21, 5.31], "O19": [1.57, 3.21, 3.0], "O20": [1.84, 8.87, 2.62], "O21": [0.8, 0.23, 2.47], "O22": [4.72, 2.77, 2.0], "O23": [3.01, 5.08, 6.77], "O24": [7.94, 8.95, 0.89], "O25": [8.37, 0.71, 9.54], "O26": [5.53, 4.9, 7.53], "O27": [2.99, 2.26, 8.83], "O28": [9.39, 0.52, 3.33], "O29": [6.64, 1.1, 11.92], "O30": [5.51, 8.12, 3.34], "O31": [0.7, 2.22, -0.08], "O32": [1.08, 6.11, 1.84], "O33": [-0.35, 8.97, 4.67], "O34": [5.81, 2.56, 5.43], "O35": [0.27, 5.18, 10.81], "O36": [4.89, 10.85, 6.35], "O37": [9.27, 5.97, 3.02], "O38": [9.59, -0.06, 0.45], "O39": [6.35, 5.49, 1.85], "O40": [11.61, 1.63, 8.48], "O41": [9.11, 3.28, -0.02], "O42": [0.09, 5.55, 8.01], "O43": [2.23, 10.83, 8.69], "O44": [5.15, 9.82, 0.6], "O45": [5.81, 1.82, 8.56], "O46": [5.98, 4.23, 10.79], "O47": [6.59, 8.0, 6.32], "O48": [10.36, 3.0, 2.43], "O49": [-0.21, 10.53, -0.76], "O50": [1.36, 8.22, 7.58], "O51": [3.91, 5.42, 4.12], "O52": [2.92, 2.34, 5.83], "O53": [8.22, 9.22, 4.02], "O54": [7.69, 6.01, 8.68], "O55": [8.14, 9.51, 9.65], "O56": [3.49, 0.3, 3.05], "O57": [7.76, 3.11, 3.06], "O58": [9.33, 6.18, -0.13], "O59": [0.42, 6.11, 4.71], "O60": [4.09, 7.62, 8.34], "O61": [9.28, 5.51, 5.91], "O62": [2.62, 3.92, 0.46], "O63": [9.37, 8.07, 6.42], "Y64": [1.16, 10.48, 4.11], "Y65": [1.22, 10.2, 0.86], "Y66": [7.77, 1.39, 4.68], "Y67": [0.34, 4.14, 1.16], "Y68": [1.62, 0.89, 7.28], "Y69": [4.86, 6.48, 6.02], "Y70": [3.28, 9.46, 7.07], "Y71": [6.36, 11.52, 7.91], "Y72": [11.13, 6.74, 6.16], "Y73": [5.57, 5.92, 9.46], "Y74": [9.8, 5.29, 9.64], "Y75": [4.41, 0.82, 4.96], "Y76": [7.59, 4.46, 6.9], "Y77": [2.62, 1.95, 1.62], "Y78": [8.35, 4.93, 1.28], "Y79": [1.99, 4.41, 4.89], "Y80": [5.32, 0.27, 1.66], "Y81": [4.69, 4.58, 0.61], "Y82": [-2.12, 10.66, 2.46], "Y83": [8.75, 1.7, 1.48], "Y84": [0.02, 1.93, 3.84], "Y85": [0.39, 9.52, 9.13], "Y86": [10.55, 3.02, 7.24], "Y87": [8.13, 7.09, 4.72], "Y88": [9.85, 4.14, 4.25], "Y89": [2.1, 6.53, 0.02], "Y90": [10.53, 0.22, 10.05], "Y91": [3.43, 7.42, 3.22], "Y92": [7.4, 2.61, 10.11], "Y93": [9.57, 10.1, 5.76], "Y94": [6.12, 7.79, 1.3], "Y95": [7.08, 10.56, -0.57], "Y96": [4.32, 3.16, 7.29], "Y97": [4.16, 0.7, 9.82], "Y98": [1.54, 3.42, 10.1], "Y99": [4.05, 8.82, 10.4], "Y100": [8.08, 8.0, 8.1], "Y101": [6.09, 9.63, 4.83], "Y102": [5.78, 4.07, 3.63], "Y103": [9.33, 8.27, 11.15], "Y104": [-0.12, 7.55, 2.96], "As105": [2.21, 6.3, 8.28]}}, "gap_in_hse06_ev": 5.4, "gap_in_r2scan_ev": 4.39, "levels": [{"charges": "+2/+1", "above_valence_edge_in_hse06_ev": 3.36, "below_conduction_edge_in_hse06_ev": 2.05, "above_valence_edge_in_r2scan_ev": 2.42}, {"charges": "+1/0", "above_valence_edge_in_hse06_ev": 1.9, "below_conduction_edge_in_hse06_ev": 3.5, "above_valence_edge_in_r2scan_ev": 1.19}, {"charges": "0/−1", "above_valence_edge_in_hse06_ev": 4.49, "below_conduction_edge_in_hse06_ev": 0.92, "above_valence_edge_in_r2scan_ev": 3.65}, {"charges": "+2/0", "above_valence_edge_in_hse06_ev": 2.63, "below_conduction_edge_in_hse06_ev": 2.77, "above_valence_edge_in_r2scan_ev": 1.8}], "vertical_levels": [{"from_charge": "+1", "to_charge": "+2", "above_valence_edge_in_hse06_ev": 0.84, "below_conduction_edge_in_hse06_ev": 4.57}, {"from_charge": "+1", "to_charge": "0", "above_valence_edge_in_hse06_ev": 3.86, "below_conduction_edge_in_hse06_ev": 1.55}, {"from_charge": "0", "to_charge": "+1", "above_valence_edge_in_hse06_ev": 0.5, "below_conduction_edge_in_hse06_ev": 4.9}, {"from_charge": "−1", "to_charge": "0", "above_valence_edge_in_hse06_ev": 2.07, "below_conduction_edge_in_hse06_ev": 3.34}], "u_by_charge_in_hse06_ev": {"+1": -1.45, "0": 2.58}, "states_in_hse06": [{"charge": "+2", "unpaired_electrons": 0, "lowest_of_the_charges_tried_at_fermi_levels": "below 2.63 eV", "correction_included_in_hse06_ev": 0.3, "bonds_of_the_added_As": "O at 1.67, O at 1.67, O at 1.71, O at 1.72 Å", "other_minima": [{"uncorrected_energy_over_this_in_hse06_ev": 0.26, "unpaired_electrons": 0}], "unpaired_electrons_tried_in_either_method": [0], "starts": {"HSE06": 2, "r²SCAN": 8}, "largest_force_ev_per_angstrom": 0.026, "relaxed_positions_of_atoms_that_moved_over_0.15_angstrom": {"O1": [-1.21, 8.06, 9.28], "O2": [3.69, 6.82, 1.38], "O3": [8.78, 2.7, 5.83], "O4": [5.25, 7.0, 11.08], "O6": [0.54, 0.66, 5.38], "O8": [4.85, 10.29, 9.2], "O10": [-0.79, 9.02, 1.28], "O11": [2.53, 5.88, 9.68], "O13": [8.38, -0.54, 6.17], "O16": [0.0, 3.66, 5.33], "O17": [0.07, -0.67, 7.73], "O18": [4.03, 8.33, 5.43], "O20": [1.66, 9.0, 2.67], "O21": [0.83, 0.3, 2.32], "O22": [4.6, 3.21, 2.05], "O23": [2.88, 5.46, 6.97], "O24": [7.85, 8.88, 0.65], "O26": [5.59, 4.9, 7.81], "O27": [3.05, 2.31, 9.0], "O28": [9.38, 0.29, 3.45], "O29": [6.53, 0.92, 11.97], "O30": [4.73, 9.06, 2.9], "O31": [0.81, 2.36, -0.11], "O32": [0.7, 6.14, 1.79], "O33": [-0.87, 9.65, 4.03], "O34": [5.87, 2.64, 5.59], "O35": [0.03, 5.2, 10.9], "O36": [5.0, 11.01, 6.31], "O37": [9.3, 5.84, 2.87], "O39": [6.35, 5.68, 2.04], "O41": [9.05, 3.15, 0.1], "O42": [-0.04, 5.31, 8.06], "O44": [5.22, 9.69, 0.31], "O45": [5.84, 1.65, 8.69], "O46": [6.22, 4.23, 11.04], "O47": [6.76, 8.0, 6.15], "O48": [10.3, 2.75, 2.39], "O49": [-0.32, 10.6, -0.93], "O50": [1.57, 7.85, 7.78], "O51": [3.98, 5.53, 4.37], "O52": [3.0, 2.52, 5.99], "O53": [7.53, 8.7, 3.39], "O54": [7.97, 6.08, 8.19], "O55": [7.74, 9.26, 9.42], "O56": [3.47, 0.51, 3.1], "O58": [8.66, 6.16, -0.68], "O59": [0.95, 6.61, 4.71], "O61": [9.4, 5.29, 5.77], "O62": [2.67, 4.25, 0.2], "O63": [9.7, 7.92, 6.03], "Y64": [1.15, 10.69, 4.0], "Y65": [1.05, 10.26, 0.79], "Y66": [7.76, 1.17, 4.81], "Y67": [0.19, 4.12, 1.14], "Y69": [5.04, 6.48, 6.15], "Y70": [3.48, 9.71, 7.12], "Y71": [6.47, 11.26, 7.97], "Y72": [11.22, 6.29, 6.29], "Y73": [6.41, 5.88, 9.7], "Y74": [9.84, 5.24, 9.41], "Y75": [4.43, 0.97, 4.98], "Y76": [7.6, 4.33, 6.81], "Y77": [2.78, 2.14, 1.53], "Y78": [8.17, 4.95, 1.05], "Y80": [5.18, -0.28, 1.8], "Y81": [4.71, 4.93, 0.66], "Y82": [-2.22, 10.47, 2.41], "Y83": [8.56, 1.58, 1.6], "Y86": [10.51, 2.86, 7.12], "Y87": [8.22, 6.99, 4.59], "Y88": [9.59, 3.93, 4.07], "Y89": [1.89, 6.58, 0.11], "Y90": [10.58, 0.42, 10.27], "Y91": [3.18, 7.55, 3.42], "Y92": [7.4, 2.47, 10.17], "Y93": [9.76, 10.13, 5.59], "Y94": [6.05, 7.94, 1.53], "Y96": [4.5, 3.07, 7.51], "Y98": [1.44, 3.65, 9.93], "Y99": [3.99, 8.61, 10.45], "Y100": [8.37, 8.08, 7.73], "Y101": [5.9, 9.55, 4.71], "Y103": [9.19, 8.23, 10.93], "Y104": [-0.21, 7.67, 2.96], "As105": [2.66, 6.6, 8.18]}}, {"charge": "+1", "unpaired_electrons": 1, "carriers": "on or beside the defect", "correction_included_in_hse06_ev": 0.05, "bonds_of_the_added_As": "O at 1.75, O at 1.75, O at 1.78, O at 2.15 Å", "atoms_with_most_spin": [{"atom": "O50", "spin": 0.31, "from_the_added_atom_angstrom": 2.2, "bonds": "As at 2.15, Y at 2.29, Y at 2.29, Y at 2.37 Å"}, {"atom": "As105", "spin": 0.31}, {"atom": "O11", "spin": 0.16, "from_the_added_atom_angstrom": 1.8, "bonds": "As at 1.75, Y at 2.40, Y at 2.45 Å"}, {"atom": "O23", "spin": 0.1, "from_the_added_atom_angstrom": 1.7, "bonds": "As at 1.75, Y at 2.47, Y at 2.48, Y at 2.67 Å"}], "unpaired_electrons_tried_in_either_method": [1], "starts": {"HSE06": 1, "r²SCAN": 22}, "largest_force_ev_per_angstrom": 0.048, "relaxed_positions_of_atoms_that_moved_over_0.15_angstrom": {"O2": [3.7, 6.81, 1.37], "O4": [5.32, 7.01, 11.1], "O6": [0.53, 0.66, 5.39], "O8": [4.85, 10.28, 9.24], "O10": [-0.79, 9.03, 1.3], "O11": [2.77, 5.69, 9.8], "O13": [8.35, -0.52, 6.17], "O16": [0.01, 3.65, 5.35], "O17": [0.0, -0.59, 7.78], "O18": [4.03, 8.3, 5.41], "O20": [1.67, 8.99, 2.68], "O21": [0.85, 0.3, 2.34], "O22": [4.64, 3.2, 2.06], "O23": [3.0, 5.3, 7.04], "O24": [7.86, 8.88, 0.68], "O26": [5.66, 4.88, 7.84], "O27": [3.07, 2.31, 9.03], "O28": [9.39, 0.31, 3.45], "O29": [6.54, 0.9, 12.0], "O30": [4.74, 9.05, 2.91], "O32": [0.72, 6.16, 1.78], "O33": [-0.87, 9.63, 4.05], "O34": [5.87, 2.63, 5.59], "O35": [0.07, 5.18, 10.89], "O37": [9.3, 5.85, 2.88], "O39": [6.35, 5.66, 2.04], "O41": [9.04, 3.14, 0.1], "O42": [-0.05, 5.35, 8.05], "O44": [5.21, 9.67, 0.32], "O45": [5.83, 1.65, 8.7], "O46": [6.22, 4.21, 11.05], "O47": [6.75, 8.0, 6.19], "O48": [10.32, 2.77, 2.4], "O49": [-0.32, 10.59, -0.9], "O51": [3.97, 5.51, 4.38], "O52": [2.99, 2.49, 6.02], "O53": [7.54, 8.7, 3.42], "O54": [8.01, 6.08, 8.23], "O55": [7.75, 9.23, 9.47], "O56": [3.49, 0.49, 3.13], "O58": [8.68, 6.15, -0.65], "O59": [0.96, 6.58, 4.71], "O60": [4.01, 7.51, 8.27], "O61": [9.41, 5.33, 5.76], "O62": [2.64, 4.18, 0.31], "O63": [9.69, 7.96, 6.07], "Y64": [1.15, 10.68, 4.02], "Y65": [1.06, 10.26, 0.79], "Y66": [7.76, 1.19, 4.8], "Y69": [5.0, 6.47, 6.2], "Y70": [3.37, 9.62, 7.12], "Y71": [6.4, 11.27, 7.97], "Y72": [11.28, 6.37, 6.32], "Y73": [6.42, 5.87, 9.72], "Y74": [9.86, 5.25, 9.43], "Y77": [2.8, 2.12, 1.58], "Y78": [8.18, 4.94, 1.08], "Y80": [5.19, -0.31, 1.82], "Y81": [4.7, 4.91, 0.66], "Y82": [-2.22, 10.47, 2.43], "Y83": [8.58, 1.58, 1.6], "Y86": [10.53, 2.89, 7.14], "Y87": [8.22, 7.0, 4.62], "Y88": [9.62, 3.95, 4.09], "Y89": [1.91, 6.57, 0.09], "Y90": [10.58, 0.41, 10.26], "Y91": [3.19, 7.53, 3.42], "Y92": [7.41, 2.46, 10.16], "Y93": [9.74, 10.15, 5.62], "Y94": [6.06, 7.93, 1.54], "Y96": [4.47, 3.12, 7.53], "Y97": [4.15, 0.6, 9.93], "Y98": [1.49, 3.61, 9.99], "Y99": [4.01, 8.57, 10.43], "Y100": [8.36, 8.09, 7.76], "Y101": [5.89, 9.54, 4.75], "Y103": [9.2, 8.22, 10.95], "As105": [2.55, 6.48, 8.25]}}, {"charge": "0", "unpaired_electrons": 0, "carriers": "on or beside the defect", "lowest_of_the_charges_tried_at_fermi_levels": "above 2.63 eV and below 4.49 eV", "bonds_of_the_added_As": "O at 1.77, O at 1.78, O at 1.83, Y at 3.26 Å", "unpaired_electrons_tried_in_either_method": [0, 2], "starts": {"HSE06": 1, "r²SCAN": 38}, "largest_force_ev_per_angstrom": 0.015, "relaxed_positions_of_atoms_that_moved_over_0.15_angstrom": {"O2": [3.69, 6.77, 1.37], "O4": [5.33, 7.03, 11.1], "O6": [0.51, 0.65, 5.42], "O8": [4.92, 10.32, 9.32], "O10": [-0.78, 9.03, 1.33], "O11": [2.94, 5.53, 9.85], "O13": [8.33, -0.48, 6.15], "O15": [3.51, 0.29, 0.31], "O16": [0.01, 3.63, 5.36], "O18": [4.01, 8.28, 5.39], "O20": [1.66, 8.98, 2.7], "O22": [4.64, 3.19, 2.07], "O23": [3.08, 5.18, 7.1], "O24": [7.87, 8.87, 0.69], "O26": [5.7, 4.88, 7.85], "O27": [3.08, 2.29, 9.02], "O28": [9.39, 0.33, 3.43], "O29": [6.56, 0.91, 12.0], "O30": [4.73, 9.04, 2.91], "O32": [0.7, 6.17, 1.73], "O33": [-0.9, 9.62, 4.08], "O34": [5.87, 2.65, 5.58], "O35": [0.11, 5.16, 10.86], "O37": [9.29, 5.87, 2.87], "O39": [6.33, 5.66, 2.03], "O41": [9.06, 3.15, 0.09], "O42": [-0.14, 5.36, 8.02], "O44": [5.22, 9.66, 0.33], "O45": [5.83, 1.67, 8.7], "O46": [6.22, 4.19, 11.06], "O47": [6.73, 8.01, 6.22], "O48": [10.34, 2.78, 2.4], "O49": [-0.31, 10.57, -0.87], "O50": [1.24, 8.65, 7.21], "O51": [3.97, 5.51, 4.39], "O52": [2.99, 2.49, 6.02], "O53": [7.52, 8.72, 3.43], "O54": [8.02, 6.07, 8.25], "O55": [7.79, 9.21, 9.51], "O56": [3.5, 0.47, 3.13], "O58": [8.69, 6.13, -0.63], "O59": [0.97, 6.54, 4.7], "O60": [3.97, 7.51, 8.27], "O61": [9.41, 5.39, 5.73], "O62": [2.62, 4.12, 0.37], "O63": [9.65, 8.0, 6.11], "Y64": [1.13, 10.66, 4.05], "Y65": [1.06, 10.25, 0.79], "Y66": [7.77, 1.22, 4.77], "Y69": [4.98, 6.48, 6.23], "Y71": [6.36, 11.3, 7.94], "Y72": [11.33, 6.43, 6.34], "Y73": [6.43, 5.86, 9.73], "Y74": [9.87, 5.23, 9.43], "Y75": [4.44, 0.96, 5.02], "Y77": [2.81, 2.1, 1.61], "Y78": [8.17, 4.92, 1.09], "Y80": [5.2, -0.32, 1.83], "Y81": [4.69, 4.89, 0.64], "Y82": [-2.22, 10.47, 2.44], "Y83": [8.61, 1.58, 1.57], "Y86": [10.52, 2.88, 7.14], "Y88": [9.65, 3.98, 4.09], "Y89": [1.93, 6.55, 0.06], "Y90": [10.59, 0.35, 10.17], "Y91": [3.18, 7.5, 3.42], "Y92": [7.43, 2.46, 10.15], "Y93": [9.73, 10.16, 5.68], "Y94": [6.06, 7.93, 1.54], "Y96": [4.45, 3.16, 7.53], "Y97": [4.17, 0.6, 9.94], "Y98": [1.52, 3.56, 10.02], "Y99": [4.03, 8.58, 10.4], "Y100": [8.34, 8.07, 7.79], "Y101": [5.86, 9.54, 4.76], "Y103": [9.22, 8.21, 10.97], "As105": [2.54, 6.36, 8.34]}}, {"charge": "−1", "unpaired_electrons": 1, "carriers": "on or beside the defect", "lowest_of_the_charges_tried_at_fermi_levels": "above 4.49 eV", "correction_included_in_hse06_ev": 0.12, "bonds_of_the_added_As": "O at 1.76, O at 1.82, Y at 3.37 Å", "atoms_with_most_spin": [{"atom": "As105", "spin": 0.54}], "unpaired_electrons_tried_in_either_method": [1], "starts": {"HSE06": 2, "r²SCAN": 32}, "largest_force_ev_per_angstrom": 0.025, "relaxed_positions_of_atoms_that_moved_over_0.15_angstrom": {"O2": [3.64, 6.69, 1.49], "O4": [5.05, 7.0, 11.13], "O6": [0.51, 0.7, 5.43], "O10": [-0.82, 9.17, 1.36], "O11": [3.75, 4.74, 9.52], "O15": [3.49, 0.33, 0.34], "O16": [0.01, 3.71, 5.34], "O17": [0.05, -0.53, 7.86], "O18": [4.0, 8.29, 5.36], "O20": [1.63, 9.03, 2.69], "O21": [0.93, 0.4, 2.38], "O22": [4.64, 3.19, 2.04], "O23": [2.95, 5.32, 7.01], "O24": [7.79, 8.86, 0.65], "O26": [5.66, 4.82, 7.56], "O27": [2.97, 2.04, 8.98], "O28": [9.38, 0.37, 3.39], "O29": [6.51, 0.87, 12.1], "O30": [4.69, 9.06, 2.89], "O32": [0.62, 6.2, 1.7], "O33": [-0.92, 9.66, 4.1], "O37": [9.28, 5.91, 2.89], "O39": [6.32, 5.68, 1.99], "O42": [-0.18, 5.49, 7.97], "O43": [2.33, 10.71, 8.78], "O44": [5.13, 9.67, 0.28], "O45": [5.81, 1.76, 8.73], "O46": [6.32, 4.35, 11.0], "O47": [6.77, 8.02, 6.13], "O48": [10.32, 2.82, 2.39], "O49": [-0.28, 10.59, -0.89], "O50": [1.41, 8.33, 7.46], "O51": [3.96, 5.5, 4.38], "O52": [2.99, 2.48, 6.06], "O53": [7.5, 8.77, 3.4], "O54": [7.81, 6.07, 8.44], "O55": [7.88, 9.37, 9.46], "O56": [3.52, 0.5, 3.18], "O58": [9.13, 6.2, -0.4], "O59": [0.98, 6.63, 4.63], "O60": [4.59, 7.61, 8.31], "O61": [9.38, 5.44, 5.73], "O62": [2.61, 4.19, 0.33], "O63": [9.63, 8.03, 6.16], "Y64": [1.12, 10.71, 4.05], "Y65": [1.06, 10.3, 0.79], "Y69": [4.98, 6.51, 6.21], "Y72": [11.33, 6.48, 6.3], "Y73": [5.86, 5.91, 9.45], "Y74": [9.86, 5.29, 9.47], "Y75": [4.46, 0.93, 5.09], "Y77": [2.78, 2.11, 1.67], "Y78": [8.19, 5.0, 1.02], "Y80": [5.19, -0.31, 1.84], "Y81": [4.71, 4.87, 0.61], "Y82": [-2.32, 10.49, 2.46], "Y83": [8.6, 1.61, 1.56], "Y88": [9.61, 4.03, 4.08], "Y89": [1.93, 6.56, 0.14], "Y90": [10.54, 0.35, 10.2], "Y91": [3.12, 7.51, 3.45], "Y93": [9.74, 10.18, 5.72], "Y94": [5.93, 7.93, 1.48], "Y96": [4.34, 3.17, 7.65], "Y97": [4.22, 0.56, 9.99], "Y99": [3.98, 8.64, 10.25], "Y100": [8.26, 8.04, 7.83], "Y101": [5.86, 9.55, 4.74], "Y103": [9.23, 8.28, 10.97], "Y104": [-0.25, 7.72, 2.93], "As105": [2.55, 5.8, 8.65]}}], "notes_on_the_results": {"caution": ["This cell began to crystallise in the search, at one charge or more, by the strength of its Bragg reflections. So its levels and bonds needn't be an amorphous film's, and its searched states are given no formation energy."]}}